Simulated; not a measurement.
{"formula": "Ta5Cr4Fe", "space_group": "P4/mmm", "property": "plasma frequency and Fermi velocity", "method": {"name": "r²SCAN", "program": "The DFT code and BoltzTraP2 26.3.1", "known_error": "In our tests on 28 metals, its plasma frequencies missed the measured ones by 13% in the median and were mostly too high, most of all in the magnets Fe and FeSn, at 1.7 and 2.6 times the measured."}, "notes": ["BoltzTraP2 interpolated the bands from 1248 irreducible k-points. The sums over the Fermi surface are at 300 K, without spin–orbit coupling. The plasma frequency is Drude's, unscreened. All electrons are taken to have one mean free path λ, which isn't calculated. Correlations that make electrons heavier are left out.", "These are the figures of the magnetic order that is given, and can change much with that order.", "The remaining notes are on the crystal's structure and ground state.", "r²SCAN puts the magnetic metals Cr, Fe and Co too low in energy beside many of their compounds, so one that has been made can seem unstable, most of all where that element is among its competing phases.", "r²SCAN can give a metal moments that are too large, or that the real one lacks, and can choose the wrong order."], "caution": "The crystal's structure or ground state is in some doubt; see the notes after the results.", "values": {"plasma_frequency_eV": 4.33, "rms_fermi_velocity_1e5_m_per_s": 4.06, "resistivity_times_mean_free_path_1e-16_ohm_m2": 11.5, "lowest_plasma_frequency_eV": 2.28, "highest_plasma_frequency_eV": 5.05, "resistivity_times_mean_free_path_along_best_axis_1e-16_ohm_m2": 8.4, "resistivity_times_mean_free_path_along_worst_axis_1e-16_ohm_m2": 42.1}, "structure": {"cell": {"a": 3.081, "c": 15.47}, "sites": [["Ta", "1a", 0, 0, 0], ["Ta", "2g", 0, 0, 0.2022], ["Ta", "2g", 0, 0, 0.4015], ["Cr", "2h", 0.5, 0.5, 0.1013], ["Cr", "2h", 0.5, 0.5, 0.3021], ["Fe", "1d", 0.5, 0.5, 0.5]], "relaxed_in": "r²SCAN", "starting_structure": "a calculated one from the Alexandria database"}, "ground_state": {"method": "r²SCAN", "program": "dft", "energy_above_hull_meV_per_atom": 66, "magnetic_order": "antiferromagnetic", "kind_of_order_is_decided_in_this_method": false}, "notes_on_the_results": {"notes": ["The plasma frequency is 5.05 eV in the ab plane and 2.28 along c, with a root mean square of 4.33. On their own k-mesh, these sums have 0.64 states per eV and atom at the Fermi level.", "The resistivity times λ is 8.40 × 10⁻¹⁶ Ω m² in the ab plane and 42.1 along c, with a harmonic mean of 11.5.", "The remaining notes are on the crystal's structure and ground state.", "The magnetic order is undecided, since the lowest states are too close to rank with confidence."]}, "run_times": {"this_property": ["r²SCAN single point with band energies, 13 runs (20 atoms, 288 k-points, spin-polarised): from 40 s (bands at 42 k-points) to 2.2 min (bands at 320 k-points) on 16 vCPUs (AMD EPYC), summing to 20 min.", "BoltzTraP2, band interpolation and Boltzmann transport, 5 runs (20 atoms): from 5 s (34 bands, 108 irreducible k-points) to 20 s (34 bands, 1,248 irreducible k-points) on 4 vCPUs (Intel Xeon), summing to 46 s.", "Together these used 5.5 vCPU-hours."]}}